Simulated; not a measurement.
{"formula": "CaZnAl3", "space_group": "I-4m2", "property": "orbital make-up of the electronic states", "method": {"name": "r²SCAN, with Löwdin's projections of the states", "program": "our DFT code", "known_error": "In our tests on 61 crystals, our DFT code and VASP agreed within 0.05 eV on a centre and 1 point on a share nine times in ten, but another choice of orbitals often changes a share by 10 to 60% of itself, and typically moves a centre by 0.1 eV, or by 0.3 for an early metal's d and 0.7 for a metal's p."}, "notes": ["Our DFT code projects the states on free atoms' orbitals, made orthogonal by Löwdin's method, and our own script averages over energy, so counts and shares are approximate.", "A shell's centre is the mean energy of the middle 80% of its filled states, over all its element's atoms, and its marks are the means around their 10% and 90% points. Its count includes its share of the bonds, so a formally empty shell has one too.", "In our tests against measurement (in arXiv:1505.05245 and arXiv:2007.11150), r²SCAN put the d states of Zn and Cd 1.6 to 3.2 eV too high.", "Energies are from the Fermi level, and states are counted down to −17 eV. A shell may have gaps between its marks, so its centre is a mean and needn't be a level. Weight in a distant band can pull a mark far out, and the centre too.", "Densities of states are of both spins, and are converged to about 5%, except beside narrow peaks and in dips. Those at the Fermi level are averaged over about 0.1 eV, so beside a steep edge they take in its tail.", "The rest of the states lies in shells that aren't named, such as most elements' outer s, or in no orbital, as between the atoms. Most metals' empty p shells aren't projected on, so their neighbours' counts and shares take in part of that weight.", "The empty d shell of Ca is projected on for the shares, and not for the counts.", "The d shell of Ca is wide enough to take in part of the neighbours' states, so its weight at the Fermi level can be too high."], "values": {"filled_shells": {"Zn 3d": {"electrons_per_atom": 9.9, "centre_eV": -7.67, "lower_mark_eV": -7.9, "upper_mark_eV": -7.4}, "Al 3p": {"electrons_per_atom": 2.7, "centre_eV": -2.97, "lower_mark_eV": -6.9, "upper_mark_eV": -0.8}}, "states_at_the_fermi_level_per_eV_per_atom": 0.19, "mean_states_per_eV_per_atom_in_ranges_from_the_fermi_level": {"−1.5 to 0 eV": 0.36, "−0.3 to 0 eV": 0.22, "0 to 0.3 eV": 0.17, "0 to 1.5 eV": 0.33}, "shares_at_the_fermi_level_percent": {"Al 3p": 56, "Ca 3d": 25, "Zn 3d": 1, "the rest": 19}, "states_at_the_fermi_level_per_eV_per_atom_of_its_element": {"Ca 3d": 0.23, "Zn 3d": 0.008, "Al 3p": 0.18}}, "structure": {"cell": {"a": 4.219, "c": 11.332}, "sites": [["Ca", "2a", 0, 0, 0], ["Zn", "2c", 0, 0.5, 0.25], ["Al", "2d", 0, 0.5, 0.75], ["Al", "4e", 0, 0, 0.3869]], "relaxed_in": "r²SCAN", "starting_structure": "a calculated one from the Open Quantum Materials Database"}, "ground_state": {"method": "r²SCAN", "program": "our DFT code", "energy_above_hull_meV_per_atom": 60, "magnetic_order": "none"}, "notes_on_the_results": {"notes": ["Within 1.5 eV of the Fermi level the density of states, per eV and atom and averaged over about 0.1 eV, is highest (0.62) at +1.20 eV. Within 1.5 eV of the Fermi level it is lowest (0.16) at +0.30 eV.", "The remaining notes are on the crystal's structure and ground state.", "The crystal lies 60 meV per atom above another structure of this formula, one from OQMD in space group I4mm."]}, "run_times": {"this_property": ["Our DFT code, r²SCAN single point with density of states, 2 runs (5 atoms, 9×9×9 k-mesh, 17×17×17 k-mesh for the density of states): 70 s each on 4 vCPUs (Intel Xeon).", "Of these, the runs added for the analysis of the shells (methods run: r²SCAN) used 4.7 vCPU-minutes.", "Of these, the runs added for the analysis of the Fermi level (methods run: r²SCAN) used 4.7 vCPU-minutes.", "A calculation may also rest on runs that weren't added for it."]}}